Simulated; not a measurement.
{"formula": "NbFe2B", "space_group": "Cmcm", "property": "magnetic moments under pressure", "method": {"name": "r²SCAN, from cells of slightly less and more volume with the shape and atoms relaxed, at 0 K", "program": "dft", "known_error": "In our tests of r²SCAN on three strongly magnetic metals, the net moment's fall with pressure was within 12% of the measured one in two of them, but three times too small in YFe₂, and in 29 crystals whose d ln m/d ln V was 1 or more, another meta-GGA found no magnetic order in half, and typically differed by a factor of two in the rest."}, "notes": ["The remaining notes are on the crystal's structure and ground state.", "r²SCAN puts the magnetic metals Cr, Fe and Co too low in energy beside many of their compounds, so one that has been made can seem unstable, most of all where that element is among its competing phases.", "r²SCAN can give a metal moments that are too large, or that the real one lacks, and can choose the wrong order."], "caution": "The crystal's structure or ground state is in some doubt; see the notes after the results.", "values": {"log_moment_slope_with_log_volume": 1.77, "hydrostatic_bulk_modulus_GPa": 212}, "structure": {"cell": {"a": 3.097, "b": 8.785, "c": 6.589}, "sites": [["Nb", "4c", 0, 0.0541, 0.25], ["Fe", "8f", 0, 0.3478, 0.0543], ["B", "4c", 0, 0.7693, 0.25]], "relaxed_in": "r²SCAN", "starting_structure": "a calculated one from the Alexandria database"}, "ground_state": {"method": "r²SCAN", "program": "dft", "energy_above_hull_meV_per_atom": 111, "magnetic_order": "antiferromagnetic"}, "notes_on_the_results": {"notes": ["With 2% less and more volume (steps of 0.02 in ln V), and the shape and atoms relaxed, in the same magnetic order, the pressure changes by +4.47 and −4.02 GPa, which is a bulk modulus of 212 GPa. Each 1% of volume changes a by 0.32%, b by 0.29% and c by 0.39%.", "The integral of the spin density's size, which is 1.18 μB per atom, changes by −3.52% when squeezed and by +3.57% when stretched, so d ln m/d ln V is 1.77.", "The remaining notes are on the crystal's structure and ground state.", "Against the structure on which the magnetic orders were first compared, the lowest one's relaxation strains the crystal by up to 1.1% and shifts atoms by up to 0.07 Å."]}, "run_times": {"this_property": ["r²SCAN relaxation in a fixed cell, 8 runs (16 atoms, 480 k-points, spin-polarised): from 22 s (2 steps) to 35 s (5 steps) on 16 vCPUs (AMD EPYC), summing to 3.6 min."]}}